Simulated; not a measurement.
{"formula": "In2CrVO6", "space_group": "R3", "property": "lattice thermal conductivity", "of": {"temperature_K": 300}, "method": {"name": "the phonons' Boltzmann equation with three-phonon, four-phonon and isotope scattering but none by spins, and wave-like tunnelling between branches, on forces from r²SCAN+U", "program": "The DFT code, phono3py 4.13 and FourPhonon 1.3, with our own scripts for the force constants", "known_error": "In our test of r²SCAN near 300 K on 44 crystals that are bonded in three dimensions, it lay typically 13% above single crystals' measured values and 50% above polycrystals', and one in ten was off by a factor of 2. None of those was a metal or a magnet, or held hydrogen."}, "notes": ["The conductivity is a mean over directions, for the perfect lattice as it is at 0 K, whether or not that survives to this temperature.", "The force constants were fitted to the forces in 142 randomly displaced supercells, with Born charges found by perturbation theory with PBEsol+U, on the crystal as relaxed in that, with a U of 2.8 eV on Cr and 2.4 eV on V.", "The forces are those of the ferromagnetic state that was calculated, at 0 K. Heat that the spins carry is left out, and so is their scattering of phonons. That scattering would lower the lattice's part, above all where the spins are disordered. In our test at 300 K, MnF₂, MnO and MnTe, and NiO and Fe₂O₃ with a U, came out at 0.7 to 1.4 times their measured conductivities, but Cr₂O₃ at 3.4 times.", "The strongest bonds set the cubic forces' share, which says little of a loosely held atom.", "The carriers' medians are weighted by the heat that each mode carries, and that of the free path needn't be the product of the other two. These medians follow whichever modes still carry the heat, so more scattering can raise them.", "Branches are counted from the lowest at each wavevector.", "The phonons' mesh has 1,089 wavevectors, and a listed mode's share of the heat is that of all its equivalent wavevectors together. The modes nearest Γ also stand for the longer waves that the mesh misses, so their shares, and those of the lowest frequencies, depend on the mesh.", "Tunnelling between branches is in the conductivity, and is left out of the shares of the heat and of the medians.", "The crystal is taken as perfectly ordered, and any mixing of its elements on one kind of site, as in a solid solution, would usually lower the conductivity, and greatly if their masses differ widely.", "An element's sites are numbered in the order in which the structure lists them.", "The heat capacity and the diffusivity too are the vibrations' alone.", "Wavevectors q are in the reciprocal axes of the conventional cell.", "The remaining notes are on the crystal's structure and ground state.", "In our tests on oxides, the gap in r²SCAN with a U missed measured ones by 0.5 eV on average, and was about as often too wide as too narrow.", "r²SCAN+U can choose the wrong magnetic order, or give one to a crystal that really has none."], "caution": "The crystal's structure or ground state is in some doubt; see the notes after the results.", "values": {"conductivity_W_per_m_K": 11, "conductivity_by_axis_W_per_m_K": {"a": 10, "b": 10, "c": 11}, "isotopically_pure_conductivity_W_per_m_K": 11, "conductivity_in_100_nm_grains_W_per_m_K": 5.9, "frequency_below_which_heat_is_carried_in_100_nm_grains_cm-1": {"50%": 89, "90%": 244}, "percent_of_heat_by_the_lowest_three_branches_in_100_nm_grains": 78, "lattice_thermal_diffusivity_mm2_per_s": 3.7, "isochoric_heat_capacity_MJ_per_m3_K": 2.86, "heat_carriers": {"median_free_path_nm": 76, "median_speed_km_per_s": 3.3, "median_lifetime_ps": 18, "percent_of_heat_capacity_that_carries_half_the_heat": 0.6}, "frequency_below_which_heat_is_carried_cm-1": {"50%": 67, "90%": 148}, "percent_of_heat_by_frequency_cm-1": {"0 to 50": 37, "50 to 100": 41, "100 to 150": 12, "150 to 200": 2, "200 to 250": 3, "250 to 300": 2, "over 300": 3}, "percent_of_heat_by_branch": {"1": 20, "2": 35, "3": 32, "4": 2, "5": 1, "6": 1, "7 to 30": 8}, "modes_that_carry_the_most_heat": [{"branch": 3, "at": "q = (1/11, 0, 0)", "equivalent_wavevectors": 6, "frequency_cm-1": 47, "speed_km_per_s": 7.0, "lifetime_ps": 63, "percent_of_heat": 9.8}, {"branch": 3, "at": "q = (0, 0, 1/3)", "equivalent_wavevectors": 2, "frequency_cm-1": 50, "speed_km_per_s": 6.0, "lifetime_ps": 92, "percent_of_heat": 4.9}, {"branch": 2, "at": "q = (1/11, 0, 1/3)", "equivalent_wavevectors": 6, "frequency_cm-1": 36, "speed_km_per_s": 3.4, "lifetime_ps": 93, "percent_of_heat": 3.6}, {"branch": 2, "at": "q = (1/11, 0, 0)", "equivalent_wavevectors": 6, "frequency_cm-1": 23, "speed_km_per_s": 3.6, "lifetime_ps": 86, "percent_of_heat": 3.5}, {"branch": 3, "at": "q = (1/11, 1/11, 0)", "equivalent_wavevectors": 6, "frequency_cm-1": 80, "speed_km_per_s": 6.5, "lifetime_ps": 24, "percent_of_heat": 2.7}, {"branch": 3, "at": "q = (1/11, 0, 1/3)", "equivalent_wavevectors": 6, "frequency_cm-1": 67, "speed_km_per_s": 6.2, "lifetime_ps": 21, "percent_of_heat": 2.6}, {"branch": 1, "at": "q = (0, 1/11, 1/3)", "equivalent_wavevectors": 6, "frequency_cm-1": 34, "speed_km_per_s": 3.4, "lifetime_ps": 63, "percent_of_heat": 2.4}, {"branch": 2, "at": "q = (0, 1/11, 1/3)", "equivalent_wavevectors": 6, "frequency_cm-1": 38, "speed_km_per_s": 3.6, "lifetime_ps": 55, "percent_of_heat": 2.3}], "heat_capacity_weighted_anharmonic_linewidth_percent_of_frequency": 1.7, "cubic_forces_at_classical_thermal_displacements_percent_of_harmonic": 16, "four_phonon_percent_of_heat_carrying_phonons_scattering": 4, "tunnelling_percent_of_conductivity": 3}, "structure": {"cell": {"a": 5.28, "c": 13.884}, "sites": [["In", "3a", 0, 0, 0], ["In", "3a", 0, 0, 0.499], ["Cr", "3a", 0, 0, 0.7122], ["V", "3a", 0, 0, 0.2145], ["O", "9b", 0.0534, 0.7042, 0.7842], ["O", "9b", 0.0547, 0.3533, 0.2852]], "relaxed_in": "r²SCAN+U (U = 1 eV on Cr and 1 eV on V)", "starting_structure": "a calculated one from the Alexandria database"}, "ground_state": {"method": "r²SCAN+U", "program": "dft", "energy_above_hull_meV_per_atom": 46, "magnetic_order": "ferromagnetic", "kind_of_order_is_decided_in_this_method": false}, "notes_on_the_results": {"notes": ["The conductivity would be 4% higher without four-phonon scattering, and unchanged in the relaxation-time approximation.", "Our own correction for the longest sound waves, which phono3py's mesh samples poorly, gives 14% of the conductivity.", "The grains' walls are taken to scatter every phonon. The conductivity in grains includes 0.36 W/(m K) of tunnelling, which was calculated again with the walls' scattering added to the modes' widths.", "Tunnelling isn't calculated again for the mean values without four-phonon scattering and with one isotope of each element, but is held at 0.35 W/(m K).", "By the fitted force constants, the lowest optical mode at Γ is 144 cm⁻¹, moving the atoms mostly along c, with 89% of its kinetic energy on In (45% on In2 and 44% on In1); and the lowest mode of the waves that double the cell, at q = (0, 1/2, 1), is 100 cm⁻¹, moving the atoms mostly along c, with 78% of its kinetic energy on In (40% on In2 and 38% on In1) and 11% on O. A mode can be low because its atoms are heavy, so these shares needn't show which atom is held most loosely.", "A separate calculation of its harmonic spectrum, by frozen waves, found no imaginary mode at its own wavevectors.", "The remaining notes are on the crystal's structure and ground state.", "The magnetic order is undecided, since the lowest states are too close to rank with confidence.", "The gap depends on the order: in r²SCAN+U and on the same k-points, another state, with opposed spins and no net moment, has a gap that is 0.05 eV wider."]}, "run_times": {"this_property": ["Drawing of randomly displaced supercells: 1 s on 4 vCPUs (AMD EPYC).", "r²SCAN+U single point, 146 runs (spin-polarised): from 16 s (30 atoms, 18 k-points) to 84 s (50 atoms, 16 k-points) on 16 vCPUs, summing to 83 min.", "PBEsol+U single point, 5 runs (10 atoms, spin-polarised): from 7 s (4×4×4 k-mesh, light settings) to 26 s (7×7×7 k-mesh) on 4 vCPUs (AMD EPYC), summing to 66 s.", "PBEsol+U search for the lowest filling of the orbitals, 2 runs (10 atoms, 3×3×3 k-mesh, spin-polarised, light settings): 5 to 26 s each on 4 vCPUs (AMD EPYC).", "PBEsol+U relaxation (10 atoms, 98 k-points, spin-polarised, 5 steps): 19 s on 4 vCPUs (AMD EPYC).", "PBEsol+U single point with band energies (10 atoms, 7×7×7 k-mesh, bands at 92 k-points, spin-polarised): 23 s on 16 vCPUs (AMD EPYC).", "PBEsol+U single point with band energies, 2 runs (10 atoms, 7×7×7 k-mesh, spin-polarised): 24 s (bands at 15 k-points) and 32 s (bands at 33 k-points) on 4 vCPUs (AMD EPYC).", "PBEsol+U DFPT permittivity and Born charges with their ground state (10 atoms, 6×6×6 k-mesh, further k-points of its own for the field's response, spin-polarised): 34 s on 16 vCPUs (AMD EPYC).", "phono3py and FourPhonon, phonon Boltzmann transport with three-phonon scattering and randomly sampled four-phonon processes, after a fit of force constants to given forces (10 atoms, 1,089 three-phonon q-points): 4.5 min on 16 vCPUs (AMD EPYC).", "Together these used 24 vCPU-hours."]}}